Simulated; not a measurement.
{"series": "Capture at the levels of v_Si–F_i in silicon", "what_changes": "the charge", "about": "These values are gathered from the members' own records, and the series may have further members that aren't given here. A pair of members is compared in the methods that have both. The methods disagree on it if two put it in opposite orders, each by more than any stated margin, and it's otherwise too close to tell if one is within that margin. Signs are counted likewise. A percentage is null where the mean size is within the margin. Agreement between methods doesn't show that they're right.", "quantities": [{"quantity": "the level above the valence band, in eV", "methods_and_checks": ["DFT, in supercells of 120 to 224 sites, with the screened hybrid HSE06, r²SCAN with 1/ε∞ of exact exchange (DD-r²SCAN), the middle-range hybrid HISS and plain r²SCAN. Each has its own band edges and its own curves, along the line between the two charges' minima. A small v is a vacancy. HSE06's levels passed their lab check, missing 55 measured ones, mostly in Si, Ge and GaN, by 0.13 eV on average (10% of the gap), while HISS's and r²SCAN's failed it. HSE06's differences within a host missed by 0.14 eV, nearly their own mean size, its only three in oxides were about 0.4 eV too shallow, and no gate oxide or silicon nitride was checked."], "members": [{"member": "(+1/0)", "note": "Its own record has further notes.", "HSE06": 0.37, "DD-r²SCAN": 0.33, "r²SCAN": 0.2}, {"member": "(0/-1)", "note": "Its own record has further notes.", "DD-r²SCAN": 0.88, "HISS": 1.11, "r²SCAN": 0.68}]}, {"quantity": "the mean of the two charges' relaxation energies, in eV", "methods_and_checks": ["DFT, in supercells of 120 to 224 sites, with the screened hybrid HSE06, r²SCAN with 1/ε∞ of exact exchange (DD-r²SCAN), the middle-range hybrid HISS and plain r²SCAN. Each has its own band edges and its own curves, along the line between the two charges' minima. A small v is a vacancy. These missed their lab check: 20 in HSE06, mostly in GaN, were too large by 0.17 eV on average (53% of their mean), as an offset and not a factor, though changes within a host were good to 28%."], "members": [{"member": "(+1/0)", "note": "Its own record has further notes."}, {"member": "(0/-1)", "note": "Its own record has further notes.", "HSE06": 0.2, "DD-r²SCAN": 0.17, "HISS": 0.15, "r²SCAN": 0.13}]}, {"quantity": "the classical barrier to capturing a hole, in eV, where the level is in the gap and the curves give one under 2.5", "methods_and_checks": ["DFT, in supercells of 120 to 224 sites, with the screened hybrid HSE06, r²SCAN with 1/ε∞ of exact exchange (DD-r²SCAN), the middle-range hybrid HISS and plain r²SCAN. Each has its own band edges and its own curves, along the line between the two charges' minima. A small v is a vacancy. These missed their lab check: half of 16 in HSE06 were 0.12 to 2.3 eV where the measured activation energy is under 0.09, so a high one doesn't show that the real capture is slow."], "members": [{"member": "(+1/0)", "note": "Its own record has further notes. HSE06's is not found, as the level stops moving.", "r²SCAN": 0.0}, {"member": "(0/-1)", "note": "Its own record has further notes. HSE06's and r²SCAN's rest on an extended curve."}]}]}